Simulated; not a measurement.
{"formula": "Na8PbO6", "space_group": "R-3", "property": "band gap", "method": {"name": "HSE06, without phonons or spin–orbit coupling, but for the values that name the coupling", "program": "dft", "known_error": "In our tests on 150 semiconductors to which it gave 1 to 4 eV, HSE06 missed the measured gap by 0.3 eV on average, and was up to about 1 eV too narrow in ionic ones."}, "notes": ["The change that spin–orbit coupling makes to the gap is from HSE06 made self-consistent with it.", "Coordinates of k are in the reciprocal axes of the conventional cell."], "values": {"band_gap_eV": 2.72, "gap_type": "indirect, but nearly direct", "valence_top_at": "zone-boundary point k = (0.5, 0, 0.5)", "conduction_bottom_at": "Γ", "least_direct_gap_eV": 2.75, "least_direct_gap_at": "Γ", "band_gap_with_spin_orbit_eV": 2.73, "least_direct_gap_with_spin_orbit_eV": 2.74}, "structure": {"cell": {"a": 6.335, "c": 17.081}, "sites": [["Na", "6c", 0, 0, 0.3404], ["Na", "18f", 0.0196, 0.3772, 0.8841], ["Pb", "3a", 0, 0, 0], ["O", "18f", 0.013, 0.3027, 0.075]], "relaxed_in": "r²SCAN", "starting_structure": "a calculated one, made by putting other elements into a structure from the Materials Project or the Crystallography Open Database and relaxing it with the learned potential PET-OMat"}, "ground_state": {"method": "r²SCAN", "program": "dft", "energy_above_hull_meV_per_atom": 26, "band_gap_eV": 1.85, "band_gap_with_spin_orbit_eV": 1.86, "magnetic_order": "none"}, "run_times": {"this_property": ["HSE06 single point with band energies, 2 runs (15 atoms): 11 s (25 k-points, bands at 2 k-points) and 16 s (4×4×4 k-mesh, bands at 1 k-point) on 16 vCPUs (Intel Xeon).", "HSE06+SOC single point with band energies (15 atoms, 25 k-points, bands at 2 k-points): 61 s on 16 vCPUs (AMD EPYC).", "Together these used 23 vCPU-minutes."]}}